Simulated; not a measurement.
{"step": "Ni(acac)2* → Ni(CH3C(O)CHC(CH2)O)(acac)* + H*", "abbreviations": {"acac": "acetylacetonate, C5H7O2"}, "face": "NiAl(100)", "about": "Part of a network of reactions for the thermal atomic layer deposition of NiAl on itself. The slab was cut from the crystal at rev-vdW-DF2's lattice (a = 2.881 Å), and is 8.6 Å thick, with its lowest 57% of atoms held and Al outermost. In rev-vdW-DF2 its surface energy is 26% above that of the lowest face that was tried, (110), at chemical potentials midway between those of the film's equilibria with its two neighbouring solids. In rev-vdW-DF2's tests of this slab with Cl, CO and an adatom, a finer k-mesh than the energies' moved an energy of adsorption by up to 0.02 eV (1.4%), a wider cell (where the site was the same) by 0.007 eV (0.4%), and more held layers by 0.03 eV (1.9%), where the percentages are of those energies' mean size.", "method": "Plane-wave PAW DFT in our DFT code. rev-vdW-DF2 made the structures and vibrations, from starts that learned potentials proposed, and r²SCAN+rVV10, optB88-vdW and RPBE are single points on those structures. optB88-vdW is close kin to rev-vdW-DF2, so their agreement shows little, and RPBE has no dispersion, so it binds large fragments too weakly. A star marks what is adsorbed. Each fragment is alone in its cell on a clean face, where a film that grows is crowded and rough. Energies are electronic, with no zero-point energy unless they say so. The slab is Al72Ni54, with its lowest 72 atoms held, in a cell of 1.49 nm² by 27.5 Å, with a dipole correction. Its k-mesh is 2×2 shifted for structures and 3×3 shifted for energies, which are extrapolated from a Gaussian smearing of 0.2 eV. Each energy had a search for lower electronic states. rev-vdW-DF2's also tested for a magnet, and the other methods have spin only where it found one. Wavenumbers are with the slab held still, so by the reduced mass the stretch of a bond to one of its atoms is too low, by up to about half where that atom is much the lighter. Reactants and products are each at their lowest found, and apart, from runs that aren't among those timed here. For a metal complex that any cycle doses, a whole silane, H2, O2, O3 and N2O, that is only among the forms in which it lands from the gas. Free molecules and solids were relaxed in rev-vdW-DF2 too, in cells and meshes of their own, and each method has one cutoff for them and the slab. Atoms count as bonded within 1.22 times the sum of their covalent radii plus 0.1 Å, and hollows of different stacking aren't told apart.", "search": "The learned potential PET-MAD began 18 scans and 40 guesses with the bonds half made, and refined the lowest, which it also tried at 24 other places. Another learned potential climbed from 32 copies of the lowest tops. A second search began from a low pose of Ni(acac)2* that DFT had relaxed. DFT tried 6 of the lowest paths, and a lower one may exist. Moves between sites and conformers are taken to be faster than the step. One calculator jumped between all these structures, which is the likely cause of any warning on its trajectory's energy.", "known_errors": ["Against 15 barriers of small molecules on Ru, Rh, Ir and NiAl, derived from measurements (three are those of functionals that match molecular beams, one of them RPBE), the mean absolute error was 0.41 eV (46% of the mean size) in rev-vdW-DF2, 0.50 (55%) in r²SCAN+rVV10, 0.35 (39%) in optB88-vdW and 0.16 (18%) in RPBE. On average rev-vdW-DF2 put the 7 from the gas 0.56 eV (77%) too low, the 5 splittings on the surface 0.29 eV (31%) too low and the 3 recombinations 0.28 eV (22%) too high. In rev-vdW-DF2, 29 differences between them of over 0.2 eV (0.87 on average) were 58% off, and 86% had the right sign. So rev-vdW-DF2 missed our pass mark (0.2 eV and 25%, with differences under 50% off and 85% right in sign). RPBE met it. Trends between faces are barely tested. No measured case had a halogen, a precursor or a large ligand, or was on Mo or a silicide.", "In all 26 whole reactions that were checked against tabulated enthalpies (of metal halides, carbonyls and RuO₄), all four methods put the way from the gaseous precursor to the film too far uphill, by a mean 1.6 to 1.9 eV a molecule (47% to 57% of the mean size). Their spread doesn't show this error, and how it's shared among the steps is unknown.", "A random 162 steps were searched again on PET-MAD alone, about three times as hard and from another seed. In rev-vdW-DF2 its top was over 0.1 eV lower (about 14% of a typical barrier) in 24, and that much higher in 11. Only 10 of the lower ones were converged saddles that lead to the products, and those were at most 0.5 eV lower.", "As a test of the program alone, VASP made r²SCAN+rVV10 single points on the same structures for 1099 steps of smaller fragments without spin. Its barriers differed from our DFT code's by a mean 0.004 eV (0.6% of their mean size), and by at most 0.03."], "outcome": "The top is a saddle that was converged on DFT's forces, with a negative curvature along its mode. DFT relaxations from its two sides gave the structures before and after it. Those could stop at 0.05 eV/Å, so either may be a shelf and no true minimum.", "top_above_the_reactants_eV": {"rev-vdW-DF2": 0.84, "r²SCAN+rVV10": 0.96, "optB88-vdW": 0.81, "RPBE": 0.92, "range": "0.15 eV, 17% of their mean size (0.15 eV without RPBE)"}, "top_above_the_free_molecule_eV": {"rev-vdW-DF2": -5.86, "r²SCAN+rVV10": -6.07, "optB88-vdW": -6.06, "RPBE": -2.85, "range": "3.22 eV, 62% of their mean size (0.21 eV without RPBE)", "signs": "agree"}, "reaction_energy_eV": {"rev-vdW-DF2": -0.5, "r²SCAN+rVV10": -0.54, "optB88-vdW": -0.58, "RPBE": -0.48, "range": "0.10 eV, 19% of their mean size (0.08 eV without RPBE)", "signs": "agree"}, "rates": {"about": "By transition-state theory, at kT/h over the highest in free energy of the top and the two sides, with no tunnelling, diffusion or count of equivalent paths. Where two fragments meet, a constant is per site, and is to be multiplied by both coverages. The adsorbate's atoms vibrate harmonically on a rigid slab, with imaginary modes and those under 50 cm⁻¹ raised to that, which understates the entropy of what is loosely bound.", "°C": [200, 300, 400], "forward": {"rev-vdW-DF2_zero_point_change_to_the_top_eV": -0.2, "rev-vdW-DF2_prefactor_over_the_top_at_300_°C_per_s": "2.0e+12", "log10_rate_constant_per_s": {"rev-vdW-DF2": [5.4, 6.7, 7.6], "r²SCAN+rVV10": [4.1, 5.6, 6.7], "optB88-vdW": [5.7, 6.9, 7.7], "RPBE": [4.6, 6.0, 7.0], "range": [1.6, 1.3, 1.0], "range_without_RPBE": [1.6, 1.3, 1.0]}}, "backward": {"rev-vdW-DF2_zero_point_change_to_the_top_eV": -0.07, "rev-vdW-DF2_prefactor_over_the_top_at_300_°C_per_s": "3.0e+12", "log10_rate_constant_per_s": {"rev-vdW-DF2": [-1.1, 1.3, 3.0], "r²SCAN+rVV10": [-2.8, -0.1, 1.8], "optB88-vdW": [-1.7, 0.8, 2.6], "RPBE": [-1.8, 0.8, 2.5], "range": [1.7, 1.4, 1.2], "range_without_RPBE": [1.7, 1.4, 1.2]}}, "from_the_gas": {"about": "Of an ideal gas that is trapped at every collision, and then either leaves or takes this step, on 15 sites a nm².", "collisions_per_site_and_s_at_10_Pa": [5000.0, 4600.0, 4200.0], "log10_chance_per_collision": {"rev-vdW-DF2": [0.0, 0.0, 0.0], "r²SCAN+rVV10": [0.0, 0.0, 0.0], "optB88-vdW": [0.0, 0.0, 0.0], "RPBE": [0.0, 0.0, 0.0], "range": [0.0, 0.0, 0.0], "range_without_RPBE": [0.0, 0.0, 0.0]}}}, "in_rev-vdW-DF2": {"apart": {"Ni(acac)2*": "Ni to 4 Al and 1 Ni; C to 1 Al (×3); O to 2 Al (×2); O to 1 Al (×2)", "Ni(CH3C(O)CHC(CH2)O)(acac)*": "Ni to 2 Al; C to 1 Al (×3); O to 2 Al; O to 1 Al (×3)", "H*": "H to 1 Al"}, "along_the_path": {"before": {"eV_against_the_top_on_the_structures_mesh": -0.84, "parting_C16–H17_Å": 1.1, "bonded": "Ni to 4 Al and 1 Ni; C to 1 Al (×3); O to 2 Al (×2); O to 1 Al (×2)"}, "top": {"eV_against_the_top_on_the_structures_mesh": 0.0, "parting_C16–H17_Å": 1.67, "bonded": "Ni to 4 Al and 1 Ni; C to 1 Al (×3); O to 2 Al (×2); H to 1 Al; O to 1 Al (×2)"}, "after": {"eV_against_the_top_on_the_structures_mesh": -0.54, "parting_C16–H17_Å": 3.57, "bonded": "Ni to 4 Al and 1 Ni; C to 1 Al (×3); O to 2 Al (×2); H to 1 Al; O to 1 Al (×2)"}}, "at_the_top": {"bonds_to_the_slab_Å": {"Ni1–Al(s)": [2.29, 2.42, 2.53, 2.76], "Ni1–Ni(s)": [2.72], "C6–Al(s)": [2.18], "O7–Al(s)": [1.84, 2.0], "O15–Al(s)": [1.91, 2.0], "H17–Al(s)": [1.79], "O21–Al(s)": [1.8], "C22–Al(s)": [2.11], "C24–Al(s)": [2.07], "O29–Al(s)": [1.84]}, "own_bonds_Å": {"C2–C6": 1.53, "C6–O7": 1.51, "Ni1–C8": 2.03, "C6–C8": 1.53, "Ni1–C10": 2.12, "C8–C10": 1.42, "C10–C11": 1.49, "C10–O15": 1.4, "C16–C20": 1.4, "C20–O21": 1.34, "C20–C22": 1.46, "C22–C24": 1.55, "C24–C25": 1.53, "Ni1–O29": 2.09, "C24–O29": 1.48}, "bader_charge_e": -6.23, "bader_charges_e": {"Ni1": -0.55, "C2": 0.02, "C6": -0.16, "O7": -1.39, "C8": -0.12, "C10": 0.39, "C11": 0.04, "O15": -1.44, "C16": -0.07, "C20": 0.6, "O21": -1.34, "C22": -0.52, "C24": -0.13, "C25": 0.03, "O29": -1.24}, "work_function_eV": {"clean": 4.24, "with_it": 3.83}, "d_band_centre_of_the_bonded_atoms_when_clean_eV": -1.97, "largest_move_of_a_slab_atom_Å": 0.29, "wavenumbers_cm-1": "934i 91 118 128 130 143 145 153 163 178 192 205 209 225 234 244 257 263 268 286 291 305 344 347 365 390 418 428 476 487 515 523 542 550 571 586 632 685 699 721 782 823 829 846 860 902 922 968 986 987 991 995 1009 1038 1047 1056 1085 1099 1134 1230 1240 1294 1341 1345 1357 1368 1403 1408 1414 1419 1421 1432 1452 1467 2881 2898 2913 2935 2940 2961 2961 2971 2989 2989 3034 3047 3142", "structure_Å": "Ni1 0.00 0.00 1.35; C2 -2.86 -2.92 2.95; H3 -3.12 -2.21 3.76; H4 -3.79 -3.38 2.59; H5 -2.23 -3.71 3.37; C6 -2.12 -2.20 1.82; O7 -3.03 -1.10 1.34; C8 -0.92 -1.47 2.41; H9 -1.19 -0.92 3.33; C10 0.44 -1.82 2.33; C11 1.46 -1.66 3.41; H12 1.63 -2.64 3.90; H13 2.43 -1.32 3.00; H14 1.13 -0.94 4.16; O15 0.77 -2.73 1.32; C16 3.85 4.76 3.07; H17 4.07 5.84 1.82; H18 4.91 4.72 3.32; H19 3.21 5.38 3.69; C20 3.31 3.69 2.35; O21 4.16 2.85 1.75; C22 1.90 3.69 1.95; H23 1.35 4.45 2.52; C24 1.00 2.43 1.89; C25 0.22 2.32 3.20; H26 0.91 2.20 4.05; H27 -0.39 3.22 3.36; H28 -0.47 1.46 3.18; O29 1.71 1.15 1.70; Ni(s) -0.01 0.47 -1.33; Al(s) -0.08 2.47 0.12; Al(s) -2.09 0.20 0.15; Al(s) 0.01 -1.68 -0.21; Al(s) 2.07 0.53 0.01; Al(s) -2.00 -3.51 0.07; Al(s) -4.11 -1.58 -0.07; Al(s) 1.94 -3.55 0.04; Al(s) 4.06 6.53 0.16; Al(s) 4.08 2.54 -0.02; Al(s) 1.97 4.50 0.00"}}, "notes": ["Whatever has over nine atoms other than H is in a wider cell than the rest. Each energy is taken against its own cell's clean slab."], "run_times": ["a search for a fragment's poses with the learned potential PET-MAD (155 atoms): 2,638 s on 16 vCPUs (AMD EPYC).", "a search for a step's saddles with the learned potential PET-MAD, 2 runs (155 atoms): 955 to 1,941 s each on 16 vCPUs (AMD EPYC).", "rev-vdW-DF2 search for a saddle and its ends in our DFT code, with the learned potential PET-MAD choosing the steps, 2 runs (155 atoms): 2,379 to 3,202 s each on 16 vCPUs (Intel Xeon).", "rev-vdW-DF2 relaxation of a slab in our DFT code (126 atoms): 69 s on 16 vCPUs (Intel Xeon).", "rev-vdW-DF2 single point on a slab in our DFT code, with a search for lower electronic states, 3 runs (126 to 155 atoms): 41 to 721 s each on 16 vCPUs (AMD EPYC).", "r²SCAN+rVV10 single point on a slab in our DFT code, with a search for lower electronic states, 2 runs (126 to 155 atoms): 311 to 699 s each on 16 vCPUs (Intel Xeon).", "optB88-vdW single point on a slab in our DFT code, with a search for lower electronic states, 2 runs (126 to 155 atoms): 106 to 259 s each on 16 vCPUs (Intel Xeon).", "RPBE single point on a slab in our DFT code, with a search for lower electronic states, 2 runs (126 to 155 atoms): 73 to 196 s each on 16 vCPUs (AMD EPYC, Intel Xeon).", "searches for saddles and their ends with a learned potential, and not DFT (155 atoms): 31 s on one shared H100.", "rev-vdW-DF2 force constants of an adsorbate by finite differences in our DFT code, 5 runs (155 atoms): 765 to 1,699 s each on 16 vCPUs (AMD EPYC, Intel Xeon)."]}